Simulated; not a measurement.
{"fragment": "Rh(cyclo[CH2CH2CHCHCH2CHCHCH])(EtCp)", "formula": "RhC15H20", "abbreviations": {"EtCp": "ethylcyclopentadienyl, C7H9"}, "face": "Rh(211)", "about": "Part of a network of reactions for the thermal atomic layer deposition of Rh on itself. The slab was cut from the crystal at rev-vdW-DF2's lattice (a = 3.811 Å), and is 8.4 Å thick, with its lowest 50% of atoms held. It has (111) terraces three atoms wide, between (100) steps. In rev-vdW-DF2's tests of this slab with Cl, CO and an adatom, a finer k-mesh than the energies' moved an energy of adsorption by up to 0.02 eV (1.3%), a wider cell (where the site was the same) by 0.006 eV (0.4%), and more held layers by 0.03 eV (1.7%), where the percentages are of those energies' mean size. The clean slab has no moment in rev-vdW-DF2, but r²SCAN+rVV10 has a magnetic state that is 2 meV an atom lower, which isn't used.", "method": "Plane-wave PAW DFT. rev-vdW-DF2 made the structures and vibrations, from starts that learned potentials proposed, and r²SCAN+rVV10, optB88-vdW and RPBE are single points on those structures. optB88-vdW is close kin to rev-vdW-DF2, so their agreement shows little, and RPBE has no dispersion, so it binds large fragments too weakly. A star marks what is adsorbed. Each fragment is alone in its cell on a clean face, where a film that grows is crowded and rough. Energies are electronic, with no zero-point energy unless they say so. The slab is Rh120, with its lowest 60 atoms held, in a cell of 1.78 nm² by 27.5 Å, with a dipole correction. Its k-mesh is 2×2 shifted for structures and 2×2 shifted for energies, which are extrapolated from a Gaussian smearing of 0.2 eV. Each energy had a search for lower electronic states. rev-vdW-DF2's also tested for a magnet, and the other methods have spin only where it found one. Free molecules and solids were relaxed in rev-vdW-DF2 too, in cells and meshes of their own, and each method has one cutoff for them and the slab. Atoms count as bonded within 1.22 times the sum of their covalent radii plus 0.1 Å, and hollows of different stacking aren't told apart. Wavenumbers are with the slab held still, so by the reduced mass the stretch of a bond to one of its atoms is too low, by up to about half where that atom is much the lighter.", "search": "The learned potential PET-MAD relaxed 112 starts, which were made by docking it at random sites. It then tried 96 changes to the lowest. Another learned potential relaxed 144 more starts. DFT relaxed 4 of the proposed structures.", "known_errors": ["Against 9 binding energies of H, O and small molecules on Ru, Rh and Ir, derived from measurements, the mean absolute error was 0.33 eV (29% of the mean size) in rev-vdW-DF2, 0.49 (43%) in r²SCAN+rVV10, 0.33 (29%) in optB88-vdW and 0.29 (25%) in RPBE. In rev-vdW-DF2, all of them were too strong. RPBE's error is mostly that of NH₃ and two alkanes, which it binds too weakly or not at all. In rev-vdW-DF2, 7 differences between them of over 0.2 eV (0.61 on average) were 25% off, and 100% had the right sign. So rev-vdW-DF2 missed our pass mark (0.2 eV and 25%, with differences under 50% off and 85% right in sign). Trends between faces are barely tested. No measured case had a halogen, a precursor or a large ligand, or was on Mo or a compound.", "In all 26 whole reactions that were checked against tabulated enthalpies (of metal halides, carbonyls and RuO₄), all four methods put the way from the gaseous precursor to the film too far uphill, by a mean 1.6 to 1.9 eV a molecule (47% to 57% of the mean size). Their spread doesn't show this error, and how it's shared among the steps is unknown.", "A random 75 early fragments were searched again, about three times as hard and from another seed. In rev-vdW-DF2 that found a state over 0.1 eV lower (3% of a mean formation energy) in 6 of them, by at most 0.8 eV. The larger ones among them had had about 50 to 65 starts on PET-MAD, where later ones have 112."], "first_starts_that_became_something_else_on_PET-MAD": {"Rh(cyclo[CH2CH2CHCHCHCHCHCH])(EtCp)* + H*": 4, "Rh(cyclo[CH2CH2CHCHCH2CHCHCH])* + (EtCp)*": 4, "Rh(EtCp)* + cyclo[CH2CH2CHCHCH2CHCHCH]*": 2, "Rh([CH]1[CH2][CH][CH]2[CH2][CH2][CH][CH]12)(EtCp)*": 2, "others": 9}, "formation_energy_eV": {"reaction": "Rh(solid) + 15 CH4(g) → Rh(cyclo[CH2CH2CHCHCH2CHCHCH])(EtCp)* + 20 H2(g)", "rev-vdW-DF2": 11.29, "r²SCAN+rVV10": 12.5, "optB88-vdW": 11.32, "RPBE": 17.23, "range": "5.94 eV, 45% of their mean size (1.21 eV without RPBE)", "signs": "agree"}, "in_rev-vdW-DF2": {"bonded": "Rh to 5 Rh; C to 1 Rh (×7)", "bonds_to_the_slab_Å": {"Rh1–Rh(s)": [2.63, 2.65, 2.67, 2.71, 2.72], "C9–Rh(s)": [2.26], "C10–Rh(s)": [2.05], "C12–Rh(s)": [2.2], "C16–Rh(s)": [2.13], "C18–Rh(s)": [2.21], "C20–Rh(s)": [2.12], "C35–Rh(s)": [2.18]}, "own_bonds_Å": {"C2–C6": 1.53, "C6–C9": 1.52, "C9–C10": 1.49, "C10–C12": 1.48, "Rh1–C14": 2.11, "C12–C14": 1.48, "C9–C16": 1.49, "C14–C16": 1.5, "C18–C20": 1.47, "C20–C22": 1.53, "Rh1–C25": 2.21, "C22–C25": 1.51, "Rh1–C27": 2.23, "C25–C27": 1.4, "C27–C29": 1.51, "C29–C32": 1.54, "C18–C35": 1.42, "C32–C35": 1.52}, "bader_charge_e": -0.26, "bader_charges_e": {"Rh1": 0.21, "C2": 0.03, "C6": 0.03, "C9": -0.07, "C10": -0.1, "C12": -0.1, "C14": -0.08, "C16": -0.1, "C18": -0.09, "C20": -0.08, "C22": 0.06, "C25": -0.08, "C27": -0.09, "C29": 0.01, "C32": 0.05, "C35": -0.09}, "work_function_eV": {"clean": 5.14, "with_it": 4.24}, "d_band_centre_of_the_bonded_atoms_when_clean_eV": -1.75, "largest_move_of_a_slab_atom_Å": 0.25, "wavenumbers_cm-1": "72 80 85 94 114 122 133 143 145 161 168 193 201 212 217 227 246 316 320 333 339 350 371 412 423 470 527 552 560 567 635 654 674 695 704 729 746 753 772 782 788 794 823 861 865 878 891 900 935 936 943 953 959 993 998 1018 1020 1030 1067 1089 1117 1138 1144 1193 1198 1220 1223 1234 1245 1250 1270 1285 1287 1304 1307 1325 1333 1335 1350 1365 1368 1374 1396 1415 1436 1441 1443 1486 2577 2707 2845 2879 2892 2913 2915 2919 2939 2943 2955 2959 2969 2978 2992 3000 3003 3008 3016 3017", "poses_and_their_eV_above_it_on_the_structures_mesh": [["Rh to 5 Rh; C to 1 Rh (×7)", 0.0], ["Rh to 5 Rh; C to 1 Rh (×9)", 0.13], ["Rh to 5 Rh; C to 1 Rh (×5); C to 2 Rh; H to 1 Rh", 0.6]], "structure_Å": "Rh1 0.00 0.00 0.86; C2 -0.09 5.53 3.20; H3 -0.93 5.09 3.75; H4 0.05 6.56 3.56; H5 0.82 4.97 3.45; C6 -0.35 5.53 1.69; H7 -1.22 6.17 1.44; H8 0.54 6.04 1.22; C9 -0.58 4.14 1.12; C10 -1.83 3.48 1.58; H11 -2.47 4.02 2.30; C12 -1.52 2.06 1.86; H13 -2.09 1.56 2.66; C14 -0.05 1.89 1.80; H15 0.46 1.59 2.73; C16 0.53 3.15 1.25; H17 1.42 3.51 1.80; C18 -2.23 -3.68 2.02; H19 -3.18 -4.24 2.01; C20 -2.40 -2.22 2.09; H21 -3.48 -1.99 2.11; C22 -1.68 -1.41 3.15; H23 -2.34 -0.56 3.40; H24 -1.63 -2.01 4.09; C25 -0.31 -0.82 2.89; H26 -0.11 0.02 3.57; C27 0.83 -1.44 2.36; H28 1.77 -0.92 2.57; C29 1.03 -2.88 1.97; H30 0.81 -3.05 0.89; H31 2.11 -3.08 2.07; C32 0.28 -3.98 2.75; H33 0.94 -4.86 2.75; H34 0.18 -3.69 3.81; C35 -1.06 -4.46 2.24; H36 -1.27 -5.50 2.52; Rh(s) 0.30 -1.25 -1.43; Rh(s) -0.25 1.40 -1.37; Rh(s) 2.18 0.53 -0.65; Rh(s) -1.93 -1.68 0.10; Rh(s) -2.41 1.03 0.13; Rh(s) -0.80 4.10 -1.13; Rh(s) -3.11 3.58 -0.01; Rh(s) 1.60 3.15 -0.60; Rh(s) -1.40 -4.33 0.09"}, "doubts": ["Some of these results are doubtful; see the notes after them."], "notes_on_the_results": {"doubts": ["It has a ring that lies on the slab, and holds its Rh by only one carbon, so it's well on the way to splitting.", "In DFT 1 of its 4 starts didn't stay whole, and the lowest of those became Rh(cyclo[CH2CH2CHCHCH2CHCHCH])* + (EtCp)*, so this minimum may be a high and short-lived one, whose energy is no guide to how strongly the face binds it."]}, "run_times": ["a search for a fragment's poses with the learned potential PET-MAD (156 atoms): 3,362 s on 16 vCPUs (Intel Xeon).", "relaxations with a learned potential, and not DFT (156 atoms): 41 s on one shared H100.", "rev-vdW-DF2 relaxation of a slab, 5 runs (120 to 156 atoms): 124 to 2,719 s each on 16 vCPUs (AMD EPYC, Intel Xeon).", "rev-vdW-DF2 single point on a slab, with a search for lower electronic states, 3 runs (120 to 156 atoms): 92 to 766 s each on 16 vCPUs (AMD EPYC).", "r²SCAN+rVV10 single point on a slab, with a search for lower electronic states, 2 runs (120 to 156 atoms): 231 to 363 s each on 16 vCPUs (AMD EPYC).", "optB88-vdW single point on a slab, with a search for lower electronic states, 2 runs (120 to 156 atoms): 150 to 367 s each on 16 vCPUs (AMD EPYC, Intel Xeon).", "RPBE single point on a slab, with a search for lower electronic states, 2 runs (120 to 156 atoms): 76 to 558 s each on 16 vCPUs (AMD EPYC, Intel Xeon).", "rev-vdW-DF2 force constants of an adsorbate by finite differences in the DFT code, 6 runs (156 atoms): 2,074 to 3,062 s each on 16 vCPUs (AMD EPYC)."]}